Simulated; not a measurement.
{"formula": "Pd4BiSe", "space_group": "Imma", "property": "orbital make-up of the electronic states", "method": {"name": "r²SCAN, with Löwdin's projections of the states", "program": "our DFT code", "known_error": "In our tests on 61 crystals, our DFT code and VASP agreed within 0.05 eV on a centre and 1 point on a share nine times in ten, but another choice of orbitals often changes a share by 10 to 60% of itself, and typically moves a centre by 0.1 eV, or by 0.3 for an early metal's d and 0.7 for a metal's p."}, "notes": ["Our DFT code projects the states on free atoms' orbitals, made orthogonal by Löwdin's method, and our own script averages over energy, so counts and shares are approximate.", "A shell's centre is the mean energy of the middle 80% of its filled states, over all its element's atoms, and its marks are the means around their 10% and 90% points. Its count includes its share of the bonds, so a formally empty shell has one too.", "Energies are from the Fermi level, and states are counted down to −12 eV, or −17 for Bi 6s, Bi 6p and Se 4p. A shell may have gaps between its marks, so its centre is a mean and needn't be a level. Weight in a distant band can pull a mark far out, and the centre too.", "Densities of states are of both spins, and are converged to about 5%, except beside narrow peaks and in dips. Those at the Fermi level are averaged over about 0.1 eV, so beside a steep edge they take in its tail.", "The rest of the states lies in shells that aren't named, such as most elements' outer s, or in no orbital, as between the atoms. Most metals' empty p shells aren't projected on, so their neighbours' counts and shares take in part of that weight.", "These states are calculated without spin–orbit coupling, which would split Bi 6p and Se 4p."], "structure": {"cell": {"a": 4.612, "b": 16.048, "c": 5.79}, "sites": [["Pd", "8h", 0, 0.0795, 0.3913], ["Pd", "8h", 0, 0.1552, 0.8938], ["Bi", "4e", 0, 0.25, 0.4809], ["Se", "4a", 0, 0, 0]], "relaxed_in": "r²SCAN", "starting_structure": "a calculated one from the Alexandria database"}, "values": {"filled_shells": {"Pd 4d": {"electrons_per_atom": 9.3, "centre_eV": -2.74, "lower_mark_eV": -4.7, "upper_mark_eV": -1.2}, "Bi 6s": {"electrons_per_atom": 1.8, "centre_eV": -11.15, "lower_mark_eV": -12.5, "upper_mark_eV": -3.4}, "Bi 6p": {"electrons_per_atom": 3.0, "centre_eV": -3.85, "lower_mark_eV": -5.8, "upper_mark_eV": -0.7}, "Se 4p": {"electrons_per_atom": 4.3, "centre_eV": -4.87, "lower_mark_eV": -6.6, "upper_mark_eV": -0.9}}, "states_at_the_fermi_level_per_eV_per_atom": 0.38, "mean_states_per_eV_per_atom_in_ranges_from_the_fermi_level": {"−1.5 to 0 eV": 0.86, "−0.3 to 0 eV": 0.5, "0 to 0.3 eV": 0.39, "0 to 1.5 eV": 0.4}, "shares_at_the_fermi_level_percent": {"Pd 4d": 53, "Se 4p": 19, "Bi 6p": 14, "Bi 6s": 2, "the rest": 12}, "states_at_the_fermi_level_per_eV_per_atom_of_its_element": {"Pd 4d": 0.3, "Bi 6s": 0.051, "Bi 6p": 0.32, "Se 4p": 0.42}}, "ground_state": {"method": "r²SCAN", "program": "our DFT code", "energy_above_hull_meV_per_atom": 75, "magnetic_order": "none"}, "notes_on_the_results": {"notes": ["Within 1.5 eV of the Fermi level the density of states, per eV and atom and averaged over about 0.1 eV, is highest (1.77) at the lower end of that range. Within 1.5 eV of the Fermi level it is lowest (0.25) at +1.25 eV."]}, "run_times": {"this_property": ["Our DFT code, r²SCAN single point with density of states (12 atoms, 8×8×8 k-mesh, 15×15×15 k-mesh for the density of states): 75 s on 16 vCPUs (Intel Xeon)."]}}